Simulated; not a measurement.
{"formula": "CaLu2O4", "space_group": "Fd-3m", "property": "Bader charges", "method": {"name": "r²SCAN, with Bader's analysis of the density", "program": "our DFT code", "known_error": "In our tests on over 100 crystals, our DFT code's and VASP's mean charges of an element differed by 0.01 e in the median, and by about 0.3 e at most, in perchlorates, where our DFT code's match a calculation with all the electrons."}, "notes": ["A Bader charge is not an oxidation state: in a salt it's usually smaller, and in an alloy it also counts how the atoms share the space.", "Our own script averages the atoms' charges, and gives any maximum of the density on a bond between two like atoms of a non-metal or metalloid to those atoms.", "The remaining notes are on the crystal's structure and ground state.", "The gap in r²SCAN is typically 20 to 30% too narrow, by our tests."], "structure": {"origin_choice": 2, "cell": {"a": 9.426}, "sites": [["Ca", "8a", 0.125, 0.125, 0.125], ["Lu", "16d", 0.5, 0.5, 0.5], ["O", "32e", 0.2638, 0.2638, 0.2638]], "relaxed_in": "r²SCAN", "starting_structure": "a calculated one from the Open Quantum Materials Database"}, "values": {"mean_charges_e": {"Ca": 1.59, "Lu": 2.16, "O": -1.48}, "mean_basin_volumes_Å3": {"Ca": 14.0, "Lu": 11.9, "O": 16.7}}, "ground_state": {"method": "r²SCAN", "program": "our DFT code", "energy_above_hull_meV_per_atom": 36, "magnetic_order": "none"}, "run_times": {"this_property": ["Our DFT code, r²SCAN single point with Bader charges (14 atoms, 6×6×6 k-mesh): 13 s on 4 vCPUs (AMD EPYC)."]}}